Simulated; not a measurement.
{"formula": "PdGeS", "space_group": "Pca2_1", "property": "spin–orbit splittings at the band edges", "method": {"name": "r²SCAN with spin–orbit coupling", "program": "dft", "known_error": "In our tests on 11 semiconductors with no atom heavier than tellurium, r²SCAN's split-off energies were typically 5% under the measured ones (in Carrier and Wei, arXiv:cond-mat/0403409), while its gaps are usually too narrow, and its spin splittings have had only one test against measurement (Sakano et al., arXiv:1205.3005)."}, "notes": ["The bands, and so the gap, were made self-consistent with spin–orbit coupling, with no atom moved.", "Coordinates of k are in the reciprocal axes of the conventional cell."], "caution": "The crystal's structure or ground state is in some doubt; see the notes after the results.", "structure": {"cell": {"a": 5.909, "b": 5.969, "c": 5.872}, "sites": [["Pd", "4a", 0.0041, 0.2496, 0], ["Ge", "4a", 0.1089, 0.367, 0.3905], ["S", "4a", 0.1153, 0.8616, 0.1113]], "relaxed_in": "r²SCAN", "starting_structure": "a calculated one, made by putting other elements into a structure from the Materials Project or the Crystallography Open Database and relaxing it with the learned potential PET-OMat"}, "values": {"r²SCAN_gap_without_the_coupling_eV": 0.27, "r²SCAN_gap_with_the_coupling_eV": 0.26, "valence_top_at": "near k = (0.43, 0.39, 0)", "conduction_bottom_at": "near k = (0.39, 0.5, 0.36)", "valence_spin_splitting_meV": 13, "conduction_spin_splitting_meV": 22}, "ground_state": {"method": "r²SCAN", "program": "dft", "energy_above_hull_meV_per_atom": 0, "magnetic_order": "none"}, "notes_on_the_results": {"notes": ["Without the coupling, neither edge is a threefold level that lies clear of the other bands, so no split-off energy is given.", "Spins at the valence edge: the band's two branches lie 13 meV apart. The edge lies 0.143 Å⁻¹ from the zone-boundary point k = (0.5, 0.5, 0), where time reversal makes them meet, and 30 meV higher than the band there. That is more than the splitting, so the edge has been moved by something else, and no linear coefficient describes it. Close to that point the band's branches part by 2αk, with α of 0.54 eV Å along [1 0 0], 0.18 along [0 0 1], and next to nothing at right angles to both, which doesn't count as the edge's.", "Spins at the conduction edge: the band's two branches lie 22 meV apart. The edge lies 0.189 Å⁻¹ from the zone-boundary point k = (0.5, 0.5, 0.5), where time reversal makes them meet, and 711 meV lower than the band there. That is more than the splitting, so the edge has been moved by something else, and no linear coefficient describes it.", "The remaining notes are on the crystal's structure and ground state.", "In r²SCAN, a gap as narrow as this crystal's is often half the real one, or less."]}, "run_times": {"this_property": ["r²SCAN+SOC single point with band energies (12 atoms, 96 k-points, with a search for the band edges over many further k-points): 53 s on 16 vCPUs (AMD EPYC)."]}}